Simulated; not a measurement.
{"series": "CH3NCH* → CH2NCH* + H*, on the clean faces of conductors", "what_changes": "the face", "about": "These values are gathered from the members' own records, and the series may have further members that aren't given here. A pair of members is compared in the methods that have both. The methods disagree on it if two put it in opposite orders, each by more than any stated margin, and it's otherwise too close to tell if one is within that margin. Signs are counted likewise. A percentage is null where the mean size is within the margin. Agreement between methods doesn't show that they're right.", "quantities": [{"quantity": "the reaction's energy, in eV", "methods_and_checks": ["Plane-wave PAW DFT. rev-vdW-DF2 made the structures and vibrations, from starts that learned potentials proposed, and r²SCAN+rVV10, optB88-vdW and RPBE are single points on those structures. optB88-vdW is close kin to rev-vdW-DF2, so their agreement shows little, and RPBE has no dispersion, so it binds large fragments too weakly. A star marks what is adsorbed. Each fragment is alone in its cell on a clean face, where a film that grows is crowded and rough. Energies are electronic, with no zero-point energy unless they say so. Against 9 binding energies of H, O and small molecules on Ru, Rh and Ir, derived from measurements, the mean absolute error was 0.33 eV (29% of the mean size) in rev-vdW-DF2, 0.49 (43%) in r²SCAN+rVV10, 0.33 (29%) in optB88-vdW and 0.29 (25%) in RPBE. In rev-vdW-DF2, all of them were too strong. RPBE's error is mostly that of NH₃ and two alkanes, which it binds too weakly or not at all. In rev-vdW-DF2, 7 differences between them of over 0.2 eV (0.61 on average) were 25% off, and 100% had the right sign. So rev-vdW-DF2 missed our pass mark (0.2 eV and 25%, with differences under 50% off and 85% right in sign). Trends between faces are barely tested. No measured case had a halogen, a precursor or a large ligand, or was on Mo or a compound."], "members": [{"member": "CoSi₂(111)", "rev-vdW-DF2": 0.69, "r²SCAN+rVV10": 0.55, "optB88-vdW": 0.73, "RPBE": 0.88}, {"member": "CsCl-type RuSi(110)", "rev-vdW-DF2": 0.7, "r²SCAN+rVV10": 0.64, "optB88-vdW": 0.73, "RPBE": 0.88}, {"member": "HfN(100)", "rev-vdW-DF2": 0.57, "r²SCAN+rVV10": 0.29, "optB88-vdW": 0.43, "RPBE": 0.64}, {"member": "Ir(111)", "rev-vdW-DF2": 0.19, "r²SCAN+rVV10": 0.16, "optB88-vdW": 0.26, "RPBE": 0.32}, {"member": "IrAl(110)", "rev-vdW-DF2": 0.35, "r²SCAN+rVV10": 0.38, "optB88-vdW": 0.36, "RPBE": 0.44}, {"member": "IrSi(011)", "rev-vdW-DF2": 0.73, "r²SCAN+rVV10": 0.65, "optB88-vdW": 0.77, "RPBE": 0.81}, {"member": "NiSi(010)", "rev-vdW-DF2": 0.08, "r²SCAN+rVV10": -0.08, "optB88-vdW": 0.12, "RPBE": 0.33}, {"member": "NiSi₂(111)", "note": "CH2NCH* moves an atom of the slab by 0.95 Å, so it doesn't simply lie on the face as that was cut.", "rev-vdW-DF2": 0.31, "r²SCAN+rVV10": 0.25, "optB88-vdW": 0.24, "RPBE": 0.45}, {"member": "Pt(111)", "rev-vdW-DF2": 0.25, "r²SCAN+rVV10": 0.15, "optB88-vdW": 0.37, "RPBE": 0.44}, {"member": "TaSi₂(10-12)", "note": "CH2NCH* moves an atom of the slab by 1.05 Å, so it doesn't simply lie on the face as that was cut.", "rev-vdW-DF2": -0.03, "r²SCAN+rVV10": -0.08, "optB88-vdW": -0.05, "RPBE": 0.11}, {"member": "ε-TaN(10-11)", "rev-vdW-DF2": -0.49, "r²SCAN+rVV10": -0.57, "optB88-vdW": -0.49, "RPBE": -0.3}, {"member": "η₂-CuAl(001)", "rev-vdW-DF2": 0.38, "r²SCAN+rVV10": 0.52, "optB88-vdW": 0.3, "RPBE": 0.58}, {"member": "θ-CuAl₂(001)", "rev-vdW-DF2": 0.41, "r²SCAN+rVV10": 0.41, "optB88-vdW": 0.37, "RPBE": 0.39}], "agreement": {"margin": 0.05, "all methods but RPBE": {"on_each_member's_sign": {"agree": 11, "disagree": 1, "too_close_to_tell": 1}, "on_each_pair's_order": {"agree": 58, "disagree": 7, "too_close_to_tell": 13}}, "all methods": {"on_each_member's_sign": {"agree": 11, "disagree": 2}, "on_each_pair's_order": {"agree": 56, "disagree": 9, "too_close_to_tell": 13}}, "r²SCAN+rVV10 against rev-vdW-DF2": {"on_each_member's_sign": {"agree": 11, "disagree": 1, "too_close_to_tell": 1}, "on_each_pair's_order": {"agree": 64, "disagree": 3, "too_close_to_tell": 11}, "mean_difference": -0.0669, "mean_absolute_difference_as_percent_of_the_mean_size": 23.4, "mean_absolute_difference_in_changes_between_members_as_percent_of_their_mean_size": 28.9}, "optB88-vdW against rev-vdW-DF2": {"on_each_member's_sign": {"agree": 12, "disagree": 0, "too_close_to_tell": 1}, "on_each_pair's_order": {"agree": 65, "disagree": 2, "too_close_to_tell": 11}, "mean_difference": 0.0, "mean_absolute_difference_as_percent_of_the_mean_size": 13.5, "mean_absolute_difference_in_changes_between_members_as_percent_of_their_mean_size": 21.0}, "RPBE against rev-vdW-DF2": {"on_each_member's_sign": {"agree": 12, "disagree": 0, "too_close_to_tell": 1}, "on_each_pair's_order": {"agree": 66, "disagree": 1, "too_close_to_tell": 11}, "mean_difference": 0.141, "mean_absolute_difference_as_percent_of_the_mean_size": 36.1, "mean_absolute_difference_in_changes_between_members_as_percent_of_their_mean_size": 21.2}}}, {"quantity": "the barrier, as the rise from the reactants to the highest of them, the top and the products, in eV", "methods_and_checks": ["Plane-wave PAW DFT. rev-vdW-DF2 made the structures and vibrations, from starts that learned potentials proposed, and r²SCAN+rVV10, optB88-vdW and RPBE are single points on those structures. optB88-vdW is close kin to rev-vdW-DF2, so their agreement shows little, and RPBE has no dispersion, so it binds large fragments too weakly. A star marks what is adsorbed. Each fragment is alone in its cell on a clean face, where a film that grows is crowded and rough. Energies are electronic, with no zero-point energy unless they say so. Against 15 barriers of small molecules on Ru, Rh, Ir and NiAl, derived from measurements (three are those of functionals that match molecular beams, one of them RPBE), the mean absolute error was 0.41 eV (46% of the mean size) in rev-vdW-DF2, 0.50 (55%) in r²SCAN+rVV10, 0.35 (39%) in optB88-vdW and 0.16 (18%) in RPBE. On average rev-vdW-DF2 put the 7 from the gas 0.56 eV (77%) too low, the 5 splittings on the surface 0.29 eV (31%) too low and the 3 recombinations 0.28 eV (22%) too high. In rev-vdW-DF2, 29 differences between them of over 0.2 eV (0.87 on average) were 58% off, and 86% had the right sign. So rev-vdW-DF2 missed our pass mark (0.2 eV and 25%, with differences under 50% off and 85% right in sign). RPBE met it. Trends between faces are barely tested. No measured case had a halogen, a precursor or a large ligand, or was on Mo or a silicide."], "members": [{"member": "CoSi₂(111)", "rev-vdW-DF2": 1.34, "r²SCAN+rVV10": 1.48, "optB88-vdW": 1.34, "RPBE": 1.53}, {"member": "CsCl-type RuSi(110)", "rev-vdW-DF2": 1.23, "r²SCAN+rVV10": 1.16, "optB88-vdW": 1.33, "RPBE": 1.67}, {"member": "HfN(100)", "rev-vdW-DF2": 1.24, "r²SCAN+rVV10": 1.16, "optB88-vdW": 1.17, "RPBE": 1.39}, {"member": "Ir(111)", "rev-vdW-DF2": 0.83, "r²SCAN+rVV10": 0.85, "optB88-vdW": 0.92, "RPBE": 1.06}, {"member": "IrAl(110)", "rev-vdW-DF2": 1.09, "r²SCAN+rVV10": 1.12, "optB88-vdW": 1.07, "RPBE": 1.24}, {"member": "IrSi(011)", "rev-vdW-DF2": 1.3, "r²SCAN+rVV10": 1.48, "optB88-vdW": 1.31, "RPBE": 1.55}, {"member": "NiSi(010)", "rev-vdW-DF2": 0.75, "r²SCAN+rVV10": 0.71, "optB88-vdW": 0.8, "RPBE": 0.94}, {"member": "NiSi₂(111)", "note": "CH2NCH* moves an atom of the slab by 0.95 Å, so it doesn't simply lie on the face as that was cut.", "rev-vdW-DF2": 1.07, "r²SCAN+rVV10": 1.09, "optB88-vdW": 1.09, "RPBE": 1.19}, {"member": "Pt(111)", "rev-vdW-DF2": 0.85, "r²SCAN+rVV10": 0.81, "optB88-vdW": 0.94, "RPBE": 1.1}, {"member": "TaSi₂(10-12)", "note": "CH2NCH* moves an atom of the slab by 1.05 Å, so it doesn't simply lie on the face as that was cut.", "rev-vdW-DF2": 1.24, "r²SCAN+rVV10": 1.34, "optB88-vdW": 1.31, "RPBE": 1.34}, {"member": "ε-TaN(10-11)", "rev-vdW-DF2": 1.21, "r²SCAN+rVV10": 1.21, "optB88-vdW": 1.29, "RPBE": 1.37}, {"member": "η₂-CuAl(001)", "rev-vdW-DF2": 1.12, "r²SCAN+rVV10": 1.23, "optB88-vdW": 1.09, "RPBE": 1.32}, {"member": "θ-CuAl₂(001)", "rev-vdW-DF2": 0.9, "r²SCAN+rVV10": 0.96, "optB88-vdW": 0.86, "RPBE": 0.96}], "agreement": {"margin": 0.05, "all methods but RPBE": {"on_each_member's_sign": {"agree": 13, "disagree": 0}, "on_each_pair's_order": {"agree": 54, "disagree": 4, "too_close_to_tell": 20}}, "all methods": {"on_each_member's_sign": {"agree": 13, "disagree": 0}, "on_each_pair's_order": {"agree": 52, "disagree": 7, "too_close_to_tell": 19}}, "r²SCAN+rVV10 against rev-vdW-DF2": {"on_each_member's_sign": {"agree": 13, "disagree": 0}, "on_each_pair's_order": {"agree": 61, "disagree": 2, "too_close_to_tell": 15}, "mean_difference": 0.0331, "mean_absolute_difference_as_percent_of_the_mean_size": 6.3, "mean_absolute_difference_in_changes_between_members_as_percent_of_their_mean_size": 42.2}, "optB88-vdW against rev-vdW-DF2": {"on_each_member's_sign": {"agree": 13, "disagree": 0}, "on_each_pair's_order": {"agree": 59, "disagree": 1, "too_close_to_tell": 18}, "mean_difference": 0.0269, "mean_absolute_difference_as_percent_of_the_mean_size": 4.7, "mean_absolute_difference_in_changes_between_members_as_percent_of_their_mean_size": 29.5}, "RPBE against rev-vdW-DF2": {"on_each_member's_sign": {"agree": 13, "disagree": 0}, "on_each_pair's_order": {"agree": 60, "disagree": 3, "too_close_to_tell": 15}, "mean_difference": 0.192, "mean_absolute_difference_as_percent_of_the_mean_size": 17.6, "mean_absolute_difference_in_changes_between_members_as_percent_of_their_mean_size": 44.0}}}]}